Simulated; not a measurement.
{"defect": "a vacancy of O", "place": "5.5 Å into the amorphous HfO₂ from interface 1, amorphous HfO₂ under amorphous Al₂O₃", "stack": "amorphous HfO₂ on amorphous Al₂O₃", "series": ["the vacancy at site 90 in a stack of amorphous HfO₂ on amorphous Al₂O₃, and in stacks made from the same glass, by the share of Zr among Hf and Zr", "the O vacancy in a stack of amorphous HfO₂ on amorphous Al₂O₃, by its depth at interface 1, amorphous HfO₂ under amorphous Al₂O₃"], "model": "The clean cell has 250 atoms and is 11.0 × 11.0 Å in the plane. It repeats 12 Å of amorphous HfO₂ and 11 Å of amorphous Al₂O₃, with no vacuum. The periodic stack has 12 Å of amorphous HfO₂ and 11 Å of amorphous Al₂O₃, with two abrupt interfaces and no hydrogen. Both glasses were melted and quenched together, with walls to keep their cations from mixing, on the learned potential NEP89, and then annealed on the learned potential PET-MAD, while a restraint kept the layers from polarising along the normal. This one was chosen from 8 that r²SCAN relaxed, by their energies, gaps, built-in fields and odd coordinations. r²SCAN aged it by keeping whichever of 210 local disturbances lowered it, and relaxed its atoms and its period at a fixed area. It is one model of many possible local structures.", "method": "Plane-wave PAW DFT in our DFT code, with waves that fade out about a cutoff of 510 eV and end at 561, the one k-point (¼, ¼, ¼) and 0.01 eV of Gaussian smearing. The meta-GGA r²SCAN and the screened hybrid HSE06 each relaxed all the atoms, at a fixed lattice. The learned potential PET-MAD, which knows no charge, relaxed 36 starts near this site and proposed 4 forms. Rough neutral single points, and then the relaxed states' orbitals, suggested which charges could be stable with the Fermi level between about -0.2 and 5.6 eV on HSE06's scale below. No charge past ±4 was tried, nor past ±2 in a cell that differs from the clean one only by an O atom or an added H. r²SCAN relaxed the likeliest forms, and some that were built by rule, with the charge +2, +1, 0 or −1. In each charge that it held, it also relaxed any new form among the lowest two that another learned potential found from those forms and 32 or more distortions. That search had two rounds, whose starts and forms are counted together, repeats included. The second had more and other distortions, and handed up to twice as many forms to r²SCAN. HSE06 relaxed the lowest of them and further starts, with the charge +2, +1, 0 or −1. Each charge's lowest state was then solved again, in every functional, with a free spin and a search for lower electronic states. A charge counts only if it stays at the defect. Its periodic images are removed by this study's own solution of Komsa and Pasquarello's model, with a Gaussian charge and a fitted dipole between layers of calculated permittivity, lined up at the far atoms. As a check, HSE06 relaxed each state again in a cell of twice the area, without that search. A layer's band edges are calculated apart, in the same functional on a k-mesh, and lined up by the potential at its inner atoms. They are the bulk material's, and lack a thin layer's confinement, though a monolayer's are those of the lone sheet. A crystal's have r²SCAN's shift from spin–orbit coupling, which nothing else has, and a glass's lie in the tails of its bands. No energy has vibrations or temperature.", "known_errors": "Against 10 measured levels of dangling bonds at Si and SiC under SiO₂, HSE06 was 0.58 eV off on average (28% of the gap). That failed our check, as it did no better between like cases than predicting no change. On Si its +1/0 levels were on average 0.31 eV too low (28%), and its 0/−1 levels 0.13 eV too high (12%). On SiC those of a C adatom over a second-layer C, which may not be the measured centre, were 2.01 eV too high (62%). Against 46 measured levels of main-group defects in bulk crystals, placed in the middle of such stacks' channels, HSE06 gave a value for 43, and was 0.13 eV off on average (7% of the gap). That missed our marks, but beat predicting no change between like cases. Against 24 measured levels of transition metals placed likewise, HSE06 was 0.18 eV off on average (13% of the gap). That passed our check. Against 9 measured levels in insulators, which are less surely assigned, HSE06 gave a value for 7, and was 0.54 eV off on average (8% of the insulator's calculated gap), mostly too low. That missed our marks, but beat predicting no change between like cases. Against 36 measured valence offsets at insulators, HSE06 was 0.73 eV off on average (36% of their size), mostly too low. That missed our marks, but beat predicting no change between like cases. HSE06's isotropic hyperfine couplings were a median of 22% from 9 measured ones. That missed our marks, but beat predicting no change between like cases. This stack's HSE06 barrier for electrons from amorphous HfO₂ into amorphous Al₂O₃, as a mean over its interfaces, is 0.35 eV (126%) under the difference of their measured barriers on Si, and has the opposite sign, so which side's band edge is the higher is probably wrong here. A 4×4 k-mesh moved r²SCAN's formation energies of seven defects by up to 0.03 eV (about 1%) in a stack on Si that is 12 Å wide, and a Si vacancy's by 0.18 eV (about 5%) in one of 11 Å. The search for forms had one round unless the method says two, and it can miss a lower one, above all in a glass. After one round, a harder search put some charge over 0.1 eV lower in r²SCAN in 18 of 70 random defects, by 0.55 eV on average (19% of those formation energies) and up to 1.3. After two, a third round did so in 8 of 50 others, by 0.47 eV on average (23% of those formation energies) and up to 1.0. A state with fewer than two unpaired electrons had our DFT code's light search for lower electronic states, and its standard one lowered none of 180 such states. In 139 defects, VASP's r²SCAN levels on the same structures differed by 0.02 eV on average (0.8% of the first layer's HSE06 gap).", "notes": ["In charge +1 the atoms ended in different forms in HSE06 and r²SCAN, so part of their difference is one of structure.", "In HSE06's charge +2 and +1 the atoms that have moved or rebonded reach nearly or right across the cell, so that form may need its own periodic images. ", "No vacancy was annealed. An ionic glass can close up around an ionised one, so charge +2 may reach lower forms, which would raise its levels. In two bulk cells of amorphous IGZO, anneals gained 0.5 to 0.9 eV, though much of that may have been the glass's own ageing.", "A level within about 1 eV of an edge of amorphous HfO₂ may be that of a carrier which the glass traps by itself, beside the defect.", "In HSE06 the conduction band of amorphous Al₂O₃ reaches into the gap of amorphous HfO₂, to 5.26 eV, so a level or a Fermi level over that lies in that band."], "conventions": "Edges, levels and orbitals count from each functional's own valence edge of amorphous HfO₂, where that layer comes nearest to the defect. A formation energy has the Fermi level there, and exchanges atoms with O₂ molecules. Atoms keep their numbers in the clean stack. The near atoms' places count from the defect's centre, with z across the layers. Each is at its periodic image nearest that, so a bond may cross the cell's edge. An IAO charge is an atom's charge in our DFT code's intrinsic atomic orbitals. A distortion includes any shift of whole layers against each other, which so small a cell can exaggerate.", "the_site_in_the_clean_stack_in_HSE06": {"atoms": [{"atom": "O90", "bonds_angstrom": ["Hf 2.050", "Hf 2.099", "Hf 2.310"], "bond_angles_degrees": [96.6, 108.0, 150.2], "iao_charge": -0.81}], "distances_between_its_neighbours_angstrom": [3.29, 3.53, 4.01]}, "band_edges_eV": {"HSE06": {"amorphous HfO₂": {"valence": 0.0, "conduction": 5.55}, "amorphous Al₂O₃": {"valence": -0.17, "conduction": 5.26}}, "HISS": {"amorphous HfO₂": {"valence": 0.0, "conduction": 6.36}, "amorphous Al₂O₃": {"valence": -0.25, "conduction": 6.26}}, "TASK": {"amorphous HfO₂": {"valence": 0.0, "conduction": 5.32}, "amorphous Al₂O₃": {"valence": -0.13, "conduction": 5.99}}, "r²SCAN": {"amorphous HfO₂": {"valence": 0.0, "conduction": 4.44}, "amorphous Al₂O₃": {"valence": -0.12, "conduction": 4.26}}}, "lowest held charges as the Fermi level rises through the gap of amorphous HfO₂": {"HSE06": ["+2", "0"], "HISS": ["+2", "0"], "TASK": ["+2", "0"], "r²SCAN": ["+2", "0"]}, "charge_transition_levels": [{"charges": "+2/+1", "eV": {"HSE06": 4.65, "HISS": 5.26, "TASK": 4.21, "r²SCAN": 3.79}, "against amorphous HfO₂": {"in the gap": ["HSE06", "HISS", "TASK", "r²SCAN"]}, "in_HSE06": {"both_charges_can_be_the_lowest": false, "mass_weighted_distortion_angstrom_root_u": 5.4, "note": "The two charges differ in their bonds, so the distortion and any relaxation energy include that rebonding, which may have a barrier.", "from the edges of amorphous HfO₂, eV": {"over_valence": 4.65, "under_conduction": 0.9}, "from the edges of amorphous Al₂O₃, eV": {"over_valence": 4.83, "under_conduction": 0.61}, "at the fixed atoms of charge +1": {"vertical_level_eV": 3.51, "relaxation_energy_eV": 1.14}}}, {"charges": "+2/0", "eV": {"HSE06": 4.4, "HISS": 5.04, "TASK": 4.0, "r²SCAN": 3.57}, "against amorphous HfO₂": {"in the gap": ["HSE06", "HISS", "TASK", "r²SCAN"]}, "in_HSE06": {"both_charges_can_be_the_lowest": true, "mass_weighted_distortion_angstrom_root_u": 28.6, "note": "The two charges differ in their bonds, so the distortion and any relaxation energy include that rebonding, which may have a barrier.", "from the edges of amorphous HfO₂, eV": {"over_valence": 4.4, "under_conduction": 1.15}, "from the edges of amorphous Al₂O₃, eV": {"over_valence": 4.58, "under_conduction": 0.86}}}, {"charges": "+1/0", "eV": {"HSE06": 4.15, "HISS": 4.82, "TASK": 3.79, "r²SCAN": 3.35}, "against amorphous HfO₂": {"in the gap": ["HSE06", "HISS", "TASK", "r²SCAN"]}, "in_HSE06": {"both_charges_can_be_the_lowest": false, "mass_weighted_distortion_angstrom_root_u": 26.2, "note": "The two charges differ in their bonds, so the distortion and any relaxation energy include that rebonding, which may have a barrier.", "from the edges of amorphous HfO₂, eV": {"over_valence": 4.15, "under_conduction": 1.4}, "from the edges of amorphous Al₂O₃, eV": {"over_valence": 4.33, "under_conduction": 1.11}, "at the fixed atoms of charge +1": {"vertical_level_eV": 5.6, "relaxation_energy_eV": 1.45}, "at the fixed atoms of charge 0": {"vertical_level_eV": 3.06, "relaxation_energy_eV": 1.1}}}], "U = E(q+1) + E(q−1) − 2E(q), in eV, by q": {"+1": {"HSE06": -0.5, "HISS": -0.44, "TASK": -0.41, "r²SCAN": -0.44}}, "charge_states": [{"charge": "+2", "formation_energy_eV": {"HSE06": -2.49, "HISS": -3.35, "r²SCAN": -0.55}, "in_HSE06": {"net_spin_moment_mu_B": 0, "atoms": [{"atom": "Hf40", "bonds_angstrom": {"O47": 2.038, "O89": 2.041, "O104": 2.047, "O179": 2.091, "O50": 2.181, "O226": 2.297}, "iao_charge": 1.59, "iao_charge_in_the_clean_stack": 1.58}, {"atom": "Hf6", "bonds_angstrom": {"O43": 2.075, "O57": 2.083, "O213": 2.103, "O77": 2.127, "O234": 2.131, "O194": 2.223, "O114": 2.347}, "iao_charge": 1.53, "iao_charge_in_the_clean_stack": 1.55}, {"atom": "Hf28", "bonds_angstrom": {"O222": 1.955, "O58": 2.078, "O57": 2.081, "O79": 2.108, "O89": 2.123, "O184": 2.294}, "iao_charge": 1.59, "iao_charge_in_the_clean_stack": 1.58}, {"atom": "O56", "bonds_angstrom": {"Hf26": 2.074, "Hf5": 2.092, "Hf9": 2.127}, "bond_angles_degrees": [103.6, 104.5, 108.1], "iao_charge": -0.77, "iao_charge_in_the_clean_stack": -0.74}, {"atom": "O92", "bonds_angstrom": {"Hf5": 2.07, "Hf20": 2.13, "Hf11": 2.153}, "bond_angles_degrees": [96.8, 102.0, 161.0], "iao_charge": -0.79, "iao_charge_in_the_clean_stack": -0.81}, {"atom": "Hf7", "bonds_angstrom": {"O249": 2.015, "O207": 2.042, "O102": 2.049, "O84": 2.052, "O193": 2.109, "O109": 2.165}, "iao_charge": 1.48, "iao_charge_in_the_clean_stack": 1.53}, {"atom": "O114", "bonds_angstrom": {"Hf1": 2.171, "Hf4": 2.22, "Hf21": 2.256, "Hf6": 2.347}, "bond_angles_degrees": [85.4, 89.4, 92.9, 106.3, 122.6, 131.1], "iao_charge": -0.82, "iao_charge_in_the_clean_stack": -0.82}, {"atom": "Hf31", "bonds_angstrom": {"O179": 2.02, "O58": 2.037, "O51": 2.074, "O215": 2.09, "O216": 2.166, "O89": 2.28}, "iao_charge": 1.59, "iao_charge_in_the_clean_stack": 1.54}], "distances_across_the_defect_angstrom": {"Hf6–Hf28": 3.86, "Hf40–Hf28": 4.08, "Hf40–Hf6": 5.03}, "new_bonds_angstrom": {"Hf3–O86": 2.25, "Hf3–O199": 2.5, "Hf6–O77": 2.13, "Hf6–O114": 2.35, "Hf6–O234": 2.13, "Hf9–O56": 2.13, "Hf9–O237": 2.77, "Hf16–O52": 2.48}, "broken_bonds_angstrom": {"Hf6–O56": 4.11, "Hf6–O92": 3.54, "Hf7–O114": 3.37, "Hf31–O99": 3.17, "Hf33–O77": 3.36, "Hf36–O89": 3.54, "O86–Al161": 2.55}, "largest_move_of_a_host_atom_angstrom": {"within 5 Å": 1.35, "beyond": 0.61}, "included_correction_for_periodic_images_eV": 0.13, "near_atoms_angstrom": {"O89": [-1.36, -0.11, -0.05], "Hf40": [-1.26, 1.27, 1.45], "Hf28": [-1.15, -0.88, -2.02], "O57": [0.69, -1.83, -1.78], "O77": [0.98, -2.54, 0.7], "O111": [-0.07, 2.42, -1.44], "O226": [0.3, 0.26, 2.8], "Hf6": [2.37, -1.56, -0.58], "O213": [2.66, -0.65, 1.3], "Hf8": [1.29, -1.57, 2.47], "O79": [0.24, 0.19, -3.18], "O104": [-0.13, 2.97, 1.42], "O179": [-2.52, -0.25, 2.15], "O58": [-2.1, -2.41, -0.99], "Hf31": [-2.92, -1.6, 0.69], "O184": [-2.31, 1.02, -2.53], "O56": [2.66, 2.48, 0.12], "Hf26": [0.98, 3.61, -0.31], "O47": [-2.9, 2.34, 0.89], "O194": [3.83, 0.1, -0.82], "O50": [-1.55, 1.6, 3.58], "O215": [-2.14, -3.43, 1.32], "O51": [-4.37, -0.36, -0.13], "O92": [2.95, 0.77, -3.18], "O222": [-2.07, -1.63, -3.57], "Hf5": [3.62, 2.04, -1.69], "O43": [3.34, -1.91, -2.38], "O114": [2.46, -3.84, -1.09], "Hf1": [1.32, -3.46, -2.9], "O234": [4.2, -2.4, 0.12], "Hf4": [1.82, -4.45, 0.94], "Hf11": [1.66, -0.15, -4.64], "O249": [2.41, 3.92, -1.9], "O216": [-4.73, -2.08, 1.78], "Hf9": [3.99, 3.85, 1.06], "Hf20": [4.63, -0.53, -3.19], "Hf21": [4.62, -3.45, -1.62], "O207": [4.57, 3.07, -3.36], "O102": [3.25, -4.19, -3.74], "O193": [2.46, 3.85, -4.79], "Hf7": [3.55, 4.83, -3.28], "O84": [5.03, -5.41, -2.06], "O109": [4.72, 5.05, -5.09]}}, "higher_forms_without_the_electronic_search": {"HSE06": [{"eV_higher": 0.23, "net_spin_moment_mu_B": 0, "new_bonds_angstrom": {"Hf3–O86": 2.32, "Hf3–O199": 2.67}, "broken_bonds_angstrom": {"Hf31–O99": 3.05, "Hf36–O89": 3.65, "O86–Al161": 2.54}}], "r²SCAN": [{"eV_higher": 0.14, "net_spin_moment_mu_B": 0, "new_bonds_angstrom": {"Hf3–O86": 2.34, "Hf3–O199": 2.65}, "broken_bonds_angstrom": {"Hf31–O99": 3.03, "Hf36–O89": 3.67, "O86–Al161": 2.51}}, {"eV_higher": 1.03, "net_spin_moment_mu_B": 0, "new_bonds_angstrom": {"Hf3–O86": 2.23, "Hf3–O199": 2.65, "Hf6–O79": 2.43, "Hf9–O56": 2.14, "Hf9–O237": 2.67, "Hf16–O52": 2.44, "Hf22–O53": 2.72}, "broken_bonds_angstrom": {"Hf3–O207": 2.89, "Hf6–O56": 3.34, "Hf31–O99": 3.12, "Hf36–O89": 3.56, "O86–Al161": 2.37}}]}}, {"charge": "+1", "formation_energy_eV": {"HSE06": 2.17, "HISS": 1.92, "r²SCAN": 3.25}, "in_HSE06": {"net_spin_moment_mu_B": 1, "atoms": [{"atom": "Hf40", "bonds_angstrom": {"O89": 2.043, "O47": 2.044, "O104": 2.053, "O179": 2.098, "O50": 2.223, "O226": 2.309}, "iao_charge": 1.57, "iao_charge_in_the_clean_stack": 1.58}, {"atom": "Hf6", "bonds_angstrom": {"O57": 2.092, "O43": 2.094, "O77": 2.11, "O213": 2.149, "O194": 2.211, "O234": 2.306}, "iao_charge": 1.25, "iao_charge_in_the_clean_stack": 1.55}, {"atom": "Hf28", "bonds_angstrom": {"O222": 1.959, "O57": 2.062, "O58": 2.084, "O89": 2.098, "O79": 2.108, "O184": 2.323}, "iao_charge": 1.56, "iao_charge_in_the_clean_stack": 1.58}, {"atom": "O56", "bonds_angstrom": {"Hf26": 2.074, "Hf9": 2.097, "Hf5": 2.097}, "bond_angles_degrees": [104.7, 106.2, 106.7], "iao_charge": -0.76, "iao_charge_in_the_clean_stack": -0.74}, {"atom": "O92", "bonds_angstrom": {"Hf5": 2.074, "Hf20": 2.122, "Hf11": 2.152}, "bond_angles_degrees": [97.0, 102.5, 160.3], "iao_charge": -0.78, "iao_charge_in_the_clean_stack": -0.81}, {"atom": "Hf7", "bonds_angstrom": {"O249": 2.025, "O84": 2.042, "O207": 2.047, "O102": 2.056, "O193": 2.128, "O109": 2.199}, "iao_charge": 1.49, "iao_charge_in_the_clean_stack": 1.53}, {"atom": "O114", "bonds_angstrom": {"Hf1": 2.138, "Hf21": 2.176, "Hf4": 2.22}, "bond_angles_degrees": [107.5, 117.0, 127.9], "iao_charge": -0.83, "iao_charge_in_the_clean_stack": -0.82}, {"atom": "Hf31", "bonds_angstrom": {"O179": 2.03, "O58": 2.037, "O51": 2.064, "O215": 2.109, "O216": 2.169, "O89": 2.211}, "iao_charge": 1.58, "iao_charge_in_the_clean_stack": 1.54}], "distances_across_the_defect_angstrom": {"Hf6–Hf28": 3.69, "Hf40–Hf28": 4.04, "Hf40–Hf6": 4.75}, "new_bonds_angstrom": {"Hf3–O86": 2.26, "Hf3–O199": 2.53, "Hf6–O77": 2.11, "Hf6–O234": 2.31, "Hf9–O56": 2.1, "Hf9–O237": 2.74, "Hf16–O52": 2.47}, "broken_bonds_angstrom": {"Hf6–O56": 3.9, "Hf6–O92": 3.35, "Hf7–O114": 3.01, "Hf31–O99": 3.16, "Hf33–O77": 3.43, "Hf36–O89": 3.44, "O86–Al161": 2.53}, "largest_move_of_a_host_atom_angstrom": {"within 5 Å": 1.3, "beyond": 0.62}, "hirshfeld_spins": {"Hf6": 0.5}, "hyperfine_couplings_MHz": [{"atom": "Hf6", "isotope": "Hf-177", "isotropic": 454.2, "principal_values": [440.3, 446.8, 475.7]}, {"atom": "O89", "isotope": "O-17", "isotropic": -19.1, "principal_values": [-26.0, -15.7, -15.7]}, {"atom": "Hf40", "isotope": "Hf-177", "isotropic": 10.3, "principal_values": [9.4, 9.4, 12.1]}, {"atom": "Hf28", "isotope": "Hf-177", "isotropic": -2.5, "principal_values": [-3.3, -3.0, -1.3]}], "localised_orbitals": [{"eV": 3.94, "spin": "up", "filling": 1.0, "share_on_the_near_atoms": 0.79, "largest_shares": {"Hf6": 0.43}}], "included_correction_for_periodic_images_eV": 0.03, "near_atoms_angstrom": {"O89": [-1.49, -0.11, -0.1], "Hf40": [-1.22, 1.25, 1.4], "Hf28": [-1.14, -0.9, -2.02], "Hf6": [2.25, -1.29, -0.61], "O57": [0.64, -1.91, -1.8], "O77": [1.06, -2.5, 0.65], "O226": [0.3, 0.25, 2.82], "O111": [-0.14, 2.48, -1.42], "O213": [2.71, -0.59, 1.37], "Hf8": [1.34, -1.56, 2.43], "O79": [0.24, 0.19, -3.18], "O179": [-2.48, -0.26, 2.13], "O104": [-0.11, 2.98, 1.43], "O58": [-2.11, -2.43, -0.99], "Hf31": [-2.93, -1.59, 0.67], "O184": [-2.31, 1.04, -2.56], "O56": [2.68, 2.52, 0.15], "Hf26": [0.98, 3.62, -0.3], "O47": [-2.89, 2.33, 0.89], "O194": [3.93, 0.14, -0.82], "O50": [-1.52, 1.61, 3.57], "O215": [-2.13, -3.43, 1.32], "O51": [-4.38, -0.35, -0.12], "O92": [2.94, 0.76, -3.17], "O222": [-2.1, -1.62, -3.56], "O43": [3.27, -1.91, -2.33], "Hf5": [3.6, 2.05, -1.68], "Hf1": [1.33, -3.49, -2.89], "O234": [4.14, -2.38, 0.13], "Hf4": [1.87, -4.42, 0.88], "Hf11": [1.65, -0.17, -4.62], "O249": [2.37, 3.86, -1.92], "O114": [2.51, -4.14, -1.23], "O216": [-4.72, -2.08, 1.79], "Hf20": [4.62, -0.53, -3.15], "Hf9": [4.01, 3.84, 1.08], "Hf21": [4.55, -3.44, -1.56], "O207": [4.54, 3.09, -3.34], "O102": [3.23, -4.19, -3.82], "O193": [2.46, 3.87, -4.79], "Hf7": [3.53, 4.87, -3.24], "O84": [5.04, -5.39, -2.08], "O109": [4.72, 5.04, -5.09]}}, "higher_forms_without_the_electronic_search": {"HSE06": [{"eV_higher": 0.06, "net_spin_moment_mu_B": 1}]}}, {"charge": "0", "formation_energy_eV": {"HSE06": 6.32, "HISS": 6.74, "r²SCAN": 6.6}, "in_HSE06": {"net_spin_moment_mu_B": 0, "atoms": [{"atom": "Hf40", "bonds_angstrom": {"O179": 2.058, "O104": 2.073, "O47": 2.116, "O89": 2.182, "O50": 2.303, "O226": 2.361}, "iao_charge": 1.29, "iao_charge_in_the_clean_stack": 1.58}, {"atom": "Hf6", "bonds_angstrom": {"O213": 2.023, "O56": 2.023, "O57": 2.052, "O194": 2.08, "O43": 2.397, "O92": 2.494}, "iao_charge": 1.33, "iao_charge_in_the_clean_stack": 1.55}, {"atom": "Hf28", "bonds_angstrom": {"O222": 1.959, "O58": 2.022, "O57": 2.092, "O89": 2.101, "O79": 2.139, "O184": 2.665}, "iao_charge": 1.46, "iao_charge_in_the_clean_stack": 1.58}], "distances_across_the_defect_angstrom": {"Hf6–Hf28": 3.38, "Hf40–Hf28": 3.67, "Hf40–Hf6": 4.07}, "largest_move_of_a_host_atom_angstrom": {"within 5 Å": 0.19, "beyond": 0.09}, "localised_orbitals": [{"eV": 3.39, "spin": "both", "filling": 1.0, "share_on_the_near_atoms": 0.88, "largest_shares": {"Hf40": 0.23, "Hf6": 0.17, "Hf8": 0.1, "Hf28": 0.07}}, {"eV": 5.68, "spin": "both", "filling": 0.0, "share_on_the_near_atoms": 0.55, "largest_shares": {"Hf40": 0.09, "Hf6": 0.08, "Hf28": 0.08, "Hf8": 0.05}}], "included_correction_for_periodic_images_eV": 0.0, "near_atoms_angstrom": {"Hf40": [-1.19, 1.08, 1.29], "Hf6": [1.97, -0.37, -0.83], "O89": [-2.3, 0.21, -0.38], "Hf28": [-1.21, -0.75, -1.9], "O57": [0.69, -1.61, -1.84], "O56": [1.94, 1.64, -0.6], "O226": [0.29, 0.07, 2.82], "O213": [2.54, -0.86, 1.05], "Hf8": [1.02, -1.77, 2.05], "O111": [-0.56, 2.65, -1.52], "O179": [-2.34, -0.46, 2.01], "O104": [-0.07, 2.82, 1.4], "O77": [0.52, -3.09, 0.46], "O58": [-1.93, -2.37, -0.91], "O79": [0.07, 0.4, -3.17], "Hf26": [0.85, 3.38, -0.43], "Hf31": [-3.08, -1.71, 0.6], "O47": [-2.83, 2.35, 0.87], "O184": [-2.66, 1.32, -2.73], "O194": [3.99, 0.13, -0.76], "O50": [-1.53, 1.46, 3.53], "O92": [2.79, 0.58, -2.98], "O222": [-2.18, -1.47, -3.44], "O43": [3.25, -1.92, -2.12]}}, "change of HSE06's formation energy in a cell of twice the area, eV": 0.01, "higher_forms_without_the_electronic_search": {"HSE06": [{"eV_higher": 0.09, "net_spin_moment_mu_B": 0, "new_bonds_angstrom": {"Hf3–O86": 2.35, "Hf3–O199": 2.61, "Hf6–O77": 2.08, "Hf6–O234": 2.3, "Hf7–O52": 2.69, "Hf9–O56": 2.1, "Hf16–O52": 2.23, "Hf36–O184": 2.24}, "broken_bonds_angstrom": {"Hf6–O56": 3.78, "Hf6–O92": 3.35, "Hf19–O234": 2.96, "Hf31–O99": 3.04, "Hf33–O77": 3.39, "Hf36–O52": 3.58, "O86–Al161": 2.65}}], "r²SCAN": [{"eV_higher": 0.13, "net_spin_moment_mu_B": 0, "new_bonds_angstrom": {"Hf3–O86": 2.37, "Hf3–O199": 2.58, "Hf6–O77": 2.08, "Hf6–O234": 2.31, "Hf7–O52": 2.62, "Hf9–O56": 2.1, "Hf16–O52": 2.24, "Hf36–O184": 2.24}, "broken_bonds_angstrom": {"Hf6–O56": 3.78, "Hf6–O92": 3.35, "Hf19–O234": 2.93, "Hf31–O99": 3.01, "Hf33–O77": 3.37, "Hf36–O52": 3.63, "O86–Al161": 2.62}}]}}], "to_add_to_HSE06's_formation_energies_eV": {"with O from amorphous HfO₂ that is in equilibrium with the element Hf": -5.2}, "charges_tried_and_not_held": {"HSE06": {"−1": "an electron lay in the stack's own empty states, wholly or in part"}, "r²SCAN": {"−1": "an electron lay in the stack's own empty states, wholly or in part"}}, "agreement_of_the_functionals": {"formation_energies_of_one_sign": "3 of 3"}, "run_times": ["r²SCAN relaxation in our DFT code, 16 runs (249 to 250 atoms): 68 to 1,197 s each on 16 vCPUs (AMD EPYC, Intel Xeon).", "search of the defect's forms with the learned potential PET-MAD, 2 runs (249 atoms): 231 to 308 s each on 16 vCPUs (Intel Xeon).", "r²SCAN single point with a search for lower states in our DFT code, 4 runs (249 to 250 atoms): 233 to 957 s each on 16 vCPUs (AMD EPYC, Intel Xeon).", "r²SCAN rough single points on the proposed forms in our DFT code (249 atoms): 129 s on 16 vCPUs (Intel Xeon).", "relaxations with a learned potential, and not DFT, 6 runs (249 atoms): 10 to 12 s each on one shared H100.", "HSE06 relaxation in our DFT code, 5 runs (249 to 250 atoms): 454 to 754 s each on 16 vCPUs (AMD EPYC).", "HSE06 single point with a search for lower states in our DFT code (250 atoms): 50 s on one H200.", "HSE06 relaxation in our DFT code, 2 runs (249 atoms): 663 to 1,214 s each on 32 vCPUs (AMD EPYC, AMD EPYC 9755).", "HSE06 relaxation in our DFT code, 4 runs (249 to 499 atoms): 48 to 146 s each on one H100.", "HSE06 single point with a search for lower states in our DFT code, 6 runs (249 atoms): 893 to 3,630 s each on 32 vCPUs (AMD EPYC, Intel Xeon).", "HISS single point with a search for lower states in our DFT code, 3 runs (249 atoms): 1,120 to 1,898 s each on 32 vCPUs (AMD EPYC).", "HISS single point with a search for lower states in our DFT code (250 atoms): 88 s on one H200.", "TASK single point with a search for lower states in our DFT code, 4 runs (249 to 250 atoms): 205 to 1,059 s each on 16 vCPUs (AMD EPYC, Intel Xeon).", "HSE06 relaxation in our DFT code (500 atoms): 27 s on one H200."]}